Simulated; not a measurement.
{"formula": "Bi4SeS5", "space_group": "C2/m", "property": "lattice thermal conductivity", "of": {"temperature_K": 600}, "method": {"name": "the phonons' Boltzmann equation with three-phonon, four-phonon and isotope scattering, and wave-like tunnelling between branches, on forces from r²SCAN+rVV10", "program": "The DFT code, phono3py 4.13 and FourPhonon 1.3, with our own scripts for the force constants", "known_error": "In our tests near 300 K, some in PBEsol, crystals that were too anharmonic for this method or had imaginary modes came out at 0.3 to 4 times the measured value."}, "notes": ["The crystal is taken as perfectly ordered, and any mixing of its elements on one kind of site, as in a solid solution, would usually lower the conductivity, and greatly if their masses differ widely.", "An element's sites are numbered in the order in which the structure lists them.", "Wavevectors q are in the reciprocal axes of the conventional cell.", "The vibrations are calculated without spin–orbit coupling, which can shift them with such heavy atoms.", "The remaining notes are on the crystal's structure and ground state.", "The ground state's two gaps alone don't show whether spin–orbit coupling has inverted the bands.", "Without spin–orbit coupling, the gap in r²SCAN+rVV10 of a compound of Pb, Bi or Po can be far wider than the real one, as it is in PbTe and Bi₂Te₃.", "With spin–orbit coupling a gap in r²SCAN+rVV10 is usually too narrow, unless the bands are inverted, so it needn't be nearer the real one than the gap without."], "caution": "Some of these results are doubtful; see the notes after them.", "structure": {"cell": {"a": 17.618, "b": 4.066, "c": 8.15, "beta": 105.84}, "sites": [["Bi", "4i", 0.1827, 0, 0.1146], ["Bi", "4i", 0.4844, 0, 0.7229], ["Se", "2a", 0, 0, 0], ["S", "2c", 0, 0, 0.5], ["S", "4i", 0.3377, 0, 0.1353], ["S", "4i", 0.3327, 0, 0.6524]], "relaxed_in": "r²SCAN+rVV10", "starting_structure": "a calculated one from the Alexandria database"}, "values": {"conductivity_W_per_m_K": null}, "ground_state": {"method": "r²SCAN+rVV10", "program": "dft", "energy_above_hull_meV_per_atom": 102, "magnetic_order": "none"}, "notes_on_the_results": {"notes": ["The conductivity isn't settled, since in displacements as large as thermal motion's at 600 K the cubic forces are 30.4% of the harmonic ones, and we trust force constants of the lattice at rest only up to 30%. The fitted force constants give no imaginary phonon.", "Its phonons' widths are on average 37.4% of their frequencies, counting none as over 100%, where we trust this perturbation theory only up to 8%. Without four-phonon scattering, whose calculated rates are unsure once they are so high, the mean width would be 16.2%. The solution itself came to 0.48 W/(m K), as a mean over directions. That and the figures below may be far off, and count as no values. In our tests, crystals that were too anharmonic mostly came out at 0.4 to 0.9 times their measured conductivities, but CuI at 4 times. The force constants were fitted to the forces in 142 randomly displaced supercells, with Born charges found by perturbation theory with r²SCAN.", "By direction, the solution came to 0.45 W/(m K) along a, 0.58 along b and 0.44 along c, and its principal values are 0.32, 0.52 and 0.58. The lowest lies 36° from the normal to a and b.", "The heat capacity is 1.46 MJ/(m³ K). In displacements as large as classical thermal motion's, the cubic forces are 30% of the harmonic ones. The strongest bonds set that figure, which says little of a loosely held atom. Over all the modes, most of which carry little heat, the phonons' widths are on average 37.4% of their frequencies, and would be 16.2% without four-phonon scattering. Four-phonon collisions make 41% of the scattering of those that carry the heat.", "Half of the heat is carried by phonons below 79 cm⁻¹, and nine tenths below 178, in a spectrum that reaches 302. Half is carried by free paths of over 0.44 nm, in modes that hold 6.2% of the heat capacity. Half is carried by phonons that are faster than 1.5 km/s, and half by those that live longer than 0.26 ps. These medians follow whichever modes still carry the heat, so more scattering can raise them.", "By frequency, in steps of 25 cm⁻¹ from zero, the shares of the heat are 25, 9, 14, 12, 19, 7, 4, 3, 2 and 2%, with 3% above 250. By branch, counted from the lowest at each wavevector, the first 6 carry 11, 15, 4, 1, 2 and 1%, and the other 24 together 66%.", "These are the 8 modes with the largest shares of the heat on this mesh of 918 wavevectors, each with its number of equivalent wavevectors, its frequency, speed and lifetime, and their joint share: branch 2 at q = (0, 1/17, 1/9), ×4, 11 cm⁻¹, 1.8 km/s, 14 ps, 3.9%; branch 1 at q = (0, 1/17, 0), ×2, 8 cm⁻¹, 1.6 km/s, 15 ps, 1.9%; branch 3 at q = (0, 0, 1/9), ×2, 12 cm⁻¹, 2.8 km/s, 3.8 ps, 1.4%; branch 2 at q = (1/3, 0, −1/9), ×2, 14 cm⁻¹, 1.9 km/s, 6.1 ps, 1.4%; branch 1 at q = (0, 1/17, 1/9), ×4, 9 cm⁻¹, 1.4 km/s, 8.0 ps, 1.3%; branch 2 at q = (1/3, 0, 0), ×2, 10 cm⁻¹, 1.4 km/s, 6.8 ps, 0.9%; branch 2 at q = (1/3, 1/17, −1/9), ×4, 18 cm⁻¹, 1.8 km/s, 2.9 ps, 0.9%; branch 2 at q = (0, 1/17, 2/9), ×4, 17 cm⁻¹, 1.6 km/s, 4.4 ps, 0.9%. The modes nearest Γ also stand for the longer waves that the mesh misses, so their shares, and those of the lowest frequencies, depend on the mesh. The four-phonon rates are sampled at random, so the lifetime and share of a mode that is scattered mostly that way can be far off.", "It would be 39% higher without four-phonon scattering, the same with one isotope of each element, and the same by relaxation times, which treat every collision as resisting the flow. Tunnelling between modes gives 77% of it, or 0.37 W/(m K), which is left out of the shares of the heat above. In grains of 100 nm, whose walls scatter every phonon, it is 0.47 W/(m K), or 98% as much. Of the heat in those grains, tunnelling aside, half is carried below 81 cm⁻¹ and nine tenths below 179, and the lowest three branches carry 29%. With the bulk crystal's tunnelling, the conductivity within such a grain is 0.45 W/(m K) along a, 0.58 along b and 0.44 along c. Tunnelling isn't calculated again for the mean values without four-phonon scattering, with one isotope of each element and in grains, but is held at 0.37 W/(m K).", "By the fitted force constants, the lowest optical mode at Γ is 28 cm⁻¹, with 55% of its kinetic energy on S (50% on S1) and 41% on Bi (28% on Bi2 and 13% on Bi1); and the lowest mode of the waves that double the cell, at q = (1, 0, 1/2), is 10 cm⁻¹, with 66% of its kinetic energy on Bi (50% on Bi1 and 16% on Bi2) and 34% on S (16% on S1). Under 40 cm⁻¹ the fit can be off by tens of cm⁻¹, and can hide a weak instability.", "At 600 K its phonons are strongly damped. Heat then also shifts their frequencies, which is left out, and can change the value by a third or more.", "Its harmonic spectrum, by frozen waves, leaves it unsettled whether any mode is imaginary. The lowest came out at 9i cm⁻¹ at q = (1, 0, 1/2)."]}, "run_times": {"this_property": ["Drawing of randomly displaced supercells: 1 s on 4 vCPUs (Intel Xeon).", "r²SCAN+rVV10 single point, 146 runs: from 9 s (30 atoms, 2×2×2 k-mesh) to 59 s (50 atoms, 24 k-points) on 16 vCPUs (AMD EPYC), summing to 65 min.", "r²SCAN DFPT permittivity and Born charges with their ground state (10 atoms, 96 k-points, 1,024-point k-mesh for the density and further k-points of its own for the field's response): 3.9 min on 16 vCPUs (AMD EPYC).", "phono3py and FourPhonon, phonon Boltzmann transport with three-phonon scattering and randomly sampled four-phonon processes, after a fit of force constants to given forces (10 atoms, 918 three-phonon q-points): 4.3 min on 16 vCPUs (Intel Xeon).", "Together these used 20 vCPU-hours."]}}